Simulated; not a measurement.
{"material": "amorphous Zn₄₆In₃₁Zr₂₃ oxide", "nominal_atomic_percent": {"In": 13.0, "O": 58.07, "Zn": 19.29, "Zr": 9.64}, "how_its_cells_were_made": "The learned potential PET-MAD-S 1.6 cooled 6 melts of about 102 atoms (starting temperature 3300 to 3900 K) at 72 to 86 K/ps, with its pressure corrected to DFT's, to 45% of their starting temperature, and then to 300 K in a few ps. VASP, in r²SCAN+rVV10 without spin, then relaxed each glass's atoms and volume at 0 K. Springs kept the hot anions from pairing. So fast a quench leaves more disorder than a real glass has, and the composition may really crystallise or unmix.", "cell": "Number 1 of 6. One cell's values scatter about the glass's.", "atoms_in_the_cell": {"In": 14, "O": 61, "Zn": 20, "Zr": 10}, "structure": {"method": "A learned potential's quench, last relaxed in r²SCAN+rVV10 by our DFT code.", "cubic_cell_side_angstrom": 10.93, "positions_angstrom": {"In": [[7.82, 10.23, 9.06], [3.22, 9.62, 3.79], [6.42, 4.41, 4.98], [8.98, 2.63, 10.31], [5.84, 1.73, 10.65], [6.17, 1.17, 4.09], [2.56, 8.24, 0.44], [3.05, 0.89, 1.32], [3.24, 1.98, 4.26], [2.52, 7.25, 8.07], [3.4, 4.55, 10.56], [5.5, 7.7, 9.68], [7.09, 2.39, 7.36], [5.29, 10.26, 6.74]], "O": [[4.12, 6.05, 9.11], [8.89, 9.04, 7.59], [6.77, 9.11, 5.37], [1.85, 0.61, 10.51], [6.01, 6.32, 6.02], [10.16, 1.7, 0.95], [7.59, 0.03, 3.25], [10.17, 1.58, 3.55], [2.58, 2.89, 6.0], [0.16, 3.83, 4.34], [5.52, 1.72, 8.61], [8.59, 4.7, 5.47], [3.28, 0.33, 7.74], [4.5, 5.21, 1.39], [6.81, 6.41, 8.57], [0.88, 6.59, 9.2], [4.36, 0.4, 3.06], [0.2, 6.29, 5.24], [4.1, 2.66, 0.55], [7.75, 0.94, 10.32], [6.71, 5.47, 3.24], [4.68, 8.01, 0.66], [9.96, 9.7, 4.83], [4.31, 7.64, 3.41], [9.45, 6.98, 10.28], [2.12, 0.18, 4.83], [0.24, 4.01, 7.25], [9.18, 7.24, 2.59], [3.86, 9.02, 5.8], [6.9, 3.15, 0.84], [7.64, 0.4, 7.24], [0.05, 0.54, 6.58], [3.24, 8.7, 9.41], [1.19, 3.85, 0.31], [1.97, 2.24, 2.6], [7.43, 2.42, 5.26], [7.19, 6.38, 0.61], [7.13, 8.99, 10.6], [2.31, 6.16, 0.53], [2.79, 6.13, 6.41], [9.09, 3.98, 2.82], [0.96, 8.69, 7.31], [2.91, 3.27, 8.92], [1.51, 8.32, 3.99], [6.14, 8.95, 8.06], [8.59, 7.32, 5.06], [2.28, 9.81, 1.83], [2.73, 5.0, 4.03], [6.91, 8.54, 2.25], [9.32, 6.61, 7.65], [9.8, 9.6, 10.04], [0.29, 5.33, 2.23], [4.93, 1.13, 5.81], [4.7, 10.9, 0.12], [10.6, 1.77, 9.22], [5.41, 3.74, 6.83], [0.43, 7.89, 0.77], [5.12, 3.02, 3.77], [9.41, 4.56, 0.01], [9.58, 9.68, 2.05], [8.23, 3.68, 8.53]], "Zn": [[0.25, 0.4, 4.56], [2.76, 6.89, 4.57], [9.4, 4.74, 7.26], [0.2, 8.21, 5.49], [0.45, 8.89, 2.44], [2.42, 5.38, 2.28], [5.21, 5.47, 7.64], [9.24, 10.62, 6.44], [10.83, 0.22, 10.53], [5.28, 3.54, 1.95], [8.05, 5.56, 9.78], [7.89, 4.7, 1.52], [5.26, 7.8, 5.09], [9.18, 2.9, 4.58], [1.37, 2.47, 9.89], [5.8, 9.67, 1.09], [3.33, 10.64, 9.55], [0.06, 2.19, 7.39], [9.07, 0.67, 2.2], [1.84, 10.42, 6.71]], "Zr": [[8.73, 8.23, 0.78], [8.27, 8.94, 3.8], [3.9, 2.32, 7.47], [5.69, 6.72, 2.05], [10.36, 8.01, 8.7], [9.67, 5.73, 3.94], [7.62, 7.51, 6.85], [0.21, 5.84, 0.17], [1.44, 4.64, 5.69], [0.14, 3.17, 2.26]]}}, "density": {"method": "The volume that VASP's r²SCAN+rVV10 gave after the learned potential's quench.", "known_error": "It was 4% from the measured density (root mean square) in 45 oxide glasses and dense films.", "g_per_cm3": 6.11}, "thermal_conductivity": {"method": "Calculated by the harmonic theory of Allen and Feldman, in r²SCAN+rVV10 without spin, by our plane-wave PAW DFT code. That relaxed the cell's atoms again at its volume, to 0.003 eV/Å, and found its force constants by perturbation theory, at 500 eV and Γ. They were interpolated to 4×4×4 wavevectors, with the long-ranged forces of the Born charges. A mode's diffusivity sums its couplings to the others by the heat flux, and we gave that sum's delta function a Gaussian's standard deviation of 0.94 meV, which is four spacings of the lower half of the modes. The modes have Bose–Einstein statistics, and the structure is frozen at every temperature. Anharmonicity, the long free paths of sound waves, any electrons' heat and a film's interfaces are left out.", "known_error": "It usually reads low, and it failed its check on films. For about 55 bulk oxide glasses at room temperature, it gave a median 0.8 of the measured value, and 0.65 to 1.1 for eight in ten. About a quarter of those were measured as diffusivities, which we multiplied by our own heat capacities. For 19 oxide and nitride films the median was 0.8 too, but that range was 0.5 to 1.6, and it predicted the changes between one laboratory's films no better than assuming none. In–Zn and In–Ga–Zn oxides read 0.45 to 0.75, and no oxide of Hf or Zr could be checked. Other temperatures are nearly unchecked, and the cold values can be much lower still, as Si₃N₄'s was at 100 K.", "at_300_k_w_per_m_k": 0.841, "along_x_y_and_z_at_300_k_w_per_m_k": [0.815, 0.836, 0.872], "by_temperature_w_per_m_k": {"100 K": 0.452, "150 K": 0.609, "200 K": 0.717, "250 K": 0.791, "300 K": 0.841, "400 K": 0.901, "500 K": 0.934, "600 K": 0.953}}, "dielectric_response": {"method": "Perturbation theory in r²SCAN+rVV10 by our DFT code, on a shifted 2×2×2 mesh, with the ions' part from the harmonic modes at Γ. One soft mode can dominate that part in a cell.", "known_error": "These weren't themselves checked against measurements. In 356 oxide cells both constants were a median 2% above those of a method in VASP, whose static constant erred by about 25% against measured oxides. That one was 1.6 to 1.8 times too high for five of nine films with much La or Zr, and only 0.4 to 0.6 of the four highest measured constants, those of Nb₂O₅, SrTa₂O₆, LaLuO₃ and a bismuth borate.", "electronic_dielectric_constant": 4.45, "static_dielectric_constant": 17.8, "mean_born_charges_e": {"In": 3.3, "O": -2.28, "Zn": 2.13, "Zr": 5.07}}, "run_times": ["r²SCAN+rVV10 relaxation, perturbation theory with a field and Allen–Feldman sums in our DFT code (105 atoms): 750 s on 16 vCPUs (AMD EPYC)."]}